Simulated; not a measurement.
{"formula": "ScMgZnSn", "space_group": "Pmmm", "property": "orbital make-up of the electronic states", "method": {"name": "r²SCAN, with Löwdin's projections of the states", "program": "our DFT code", "known_error": "In our tests on 61 crystals, our DFT code and VASP agreed within 0.05 eV on a centre and 1 point on a share nine times in ten, but another choice of orbitals often changes a share by 10 to 60% of itself, and typically moves a centre by 0.1 eV, or by 0.3 for an early metal's d and 0.7 for a metal's p."}, "notes": ["Our DFT code projects the states on free atoms' orbitals, made orthogonal by Löwdin's method, and our own script averages over energy, so counts and shares are approximate.", "A shell's centre is the mean energy of the middle 80% of its filled states, over all its element's atoms, and its marks are the means around their 10% and 90% points. Its count includes its share of the bonds, so a formally empty shell has one too.", "In our tests against measurement (in arXiv:1505.05245 and arXiv:2007.11150), r²SCAN put the d states of Zn and Cd 1.6 to 3.2 eV too high.", "Energies are from the Fermi level, and states are counted down to −17 eV. A shell may have gaps between its marks, so its centre is a mean and needn't be a level. Weight in a distant band can pull a mark far out, and the centre too.", "Densities of states are of both spins, and are converged to about 5%, except beside narrow peaks and in dips. Those at the Fermi level are averaged over about 0.1 eV, so beside a steep edge they take in its tail.", "The rest of the states lies in shells that aren't named, such as most elements' outer s, or in no orbital, as between the atoms. Most metals' empty p shells aren't projected on, so their neighbours' counts and shares take in part of that weight.", "The d shell of Sc is wide enough to take in part of the neighbours' states, so its weight in the filled states and at the Fermi level can be too high.", "These states are calculated without spin–orbit coupling, which would split Sn 5p."], "values": {"filled_shells": {"Sc 3d": {"electrons_per_atom": 2.3, "centre_eV": -1.79, "lower_mark_eV": -5.2, "upper_mark_eV": -0.3}, "Zn 3d": {"electrons_per_atom": 10.0, "centre_eV": -7.52, "lower_mark_eV": -7.6, "upper_mark_eV": -7.4}, "Sn 5s": {"electrons_per_atom": 1.6, "centre_eV": -7.95, "lower_mark_eV": -9.4, "upper_mark_eV": -4.1}, "Sn 5p": {"electrons_per_atom": 3.7, "centre_eV": -3.02, "lower_mark_eV": -5.9, "upper_mark_eV": -1.1}}, "states_at_the_fermi_level_per_eV_per_atom": 0.31, "mean_states_per_eV_per_atom_in_ranges_from_the_fermi_level": {"−1.5 to 0 eV": 0.41, "−0.3 to 0 eV": 0.28, "0 to 0.3 eV": 0.37, "0 to 1.5 eV": 0.5}, "shares_at_the_fermi_level_percent": {"Sc 3d": 59, "Sn 5p": 12, "Sn 5s": 1, "the rest": 29}, "states_at_the_fermi_level_per_eV_per_atom_of_its_element": {"Sc 3d": 0.73, "Zn 3d": 0.006, "Sn 5s": 0.009, "Sn 5p": 0.14}}, "structure": {"cell": {"a": 4.16, "b": 4.301, "c": 4.434}, "sites": [["Sc", "1a", 0, 0, 0], ["Mg", "1g", 0, 0.5, 0.5], ["Zn", "1d", 0.5, 0, 0.5], ["Sn", "1f", 0.5, 0.5, 0]], "relaxed_in": "r²SCAN", "starting_structure": "a calculated one from the Alexandria database"}, "ground_state": {"method": "r²SCAN", "program": "our DFT code", "energy_above_hull_meV_per_atom": 29, "magnetic_order": "none"}, "notes_on_the_results": {"notes": ["Within 1.5 eV of the Fermi level the density of states, per eV and atom and averaged over about 0.1 eV, is highest (0.76) at +1.45 eV. Within 1.5 eV of the Fermi level it is lowest (0.28) at −0.15 eV."]}, "run_times": {"this_property": ["Our DFT code, r²SCAN single point with density of states (4 atoms, 576 k-points, 3,600-point k-mesh for the density of states): 33 s on 4 vCPUs (AMD EPYC)."]}}